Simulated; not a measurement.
{"formula": "PdAg6Au5", "space_group": "C2/m", "property": "electric field gradients and quadrupole couplings", "method": {"name": "r²SCAN", "program": "our DFT code", "known_error": "These runs use's own PAW data, which differ from the ground state's."}, "notes": ["The gradients are for atoms at rest. Vzz is the tensor's principal value of largest size. A coupling is the size of eQVzz/h, for the isotope's tabulated quadrupole moment Q (Stone, IAEA, INDC(NDS)-0833, 2021). A site's number counts its element's sites in the structure's order.", "Spin–orbit coupling is left out, which can move the gradients at and beside Au. In our tests it moved some heavy elements' by next to nothing, and Bi's in Bi₂Se₃ by over half."], "caution": "Some of these results are doubtful; see the notes after them.", "values": {"sites": {"Pd": {"Vzz_1e21_V_per_m2": 1.98, "asymmetry": 0.1, "isotope": "105Pd", "quadrupole_coupling_size_MHz": 31.6, "highest_NQR_line_MHz": 9.46}, "Ag1": {"Vzz_1e21_V_per_m2": -3.52, "asymmetry": 0.15}, "Ag2": {"Vzz_1e21_V_per_m2": -3.54, "asymmetry": 0.17}, "Au1": {"Vzz_1e21_V_per_m2": 7.4, "asymmetry": 0.12, "Vzz_axis": "at 89° to its shortest bond (to Au)", "isotope": "197Au", "quadrupole_coupling_size_MHz": 97.9, "highest_NQR_line_MHz": 49.1}, "Au2": {"Vzz_1e21_V_per_m2": 8.32, "asymmetry": 0.2, "Vzz_axis": "at 35° to its shortest bond (to Ag)", "isotope": "197Au", "quadrupole_coupling_size_MHz": 110, "highest_NQR_line_MHz": 55.4}, "Au3": {"Vzz_1e21_V_per_m2": 8.85, "asymmetry": 0.23, "Vzz_axis": "at 90° to its shortest bond (to Pd)", "isotope": "197Au", "quadrupole_coupling_size_MHz": 117, "highest_NQR_line_MHz": 59.0}}}, "structure": {"cell": {"a": 9.651, "b": 8.729, "c": 4.967, "beta": 100.8}, "sites": [["Pd", "2a", 0, 0, 0], ["Ag", "4i", 0.2489, 0, 0.7523], ["Ag", "8j", 0.2487, 0.1657, 0.2493], ["Au", "2d", 0, 0.5, 0.5], ["Au", "4g", 0, 0.3306, 0], ["Au", "4h", 0, 0.1644, 0.5]], "relaxed_in": "r²SCAN", "starting_structure": "a calculated one from the Alexandria database"}, "ground_state": {"method": "r²SCAN", "program": "our DFT code", "energy_above_hull_meV_per_atom": 17, "magnetic_order": "none"}, "notes_on_the_results": {"notes": ["At Au1, a coarser mesh of k-points changes the gradient by 9%.", "At Au2, a coarser mesh of k-points changes the gradient by 6%.", "At Au3, a coarser mesh of k-points changes the gradient by 7%.", "By Löwdin's projections in our DFT code, Au1's d orbitals hold 9.79 electrons, and dxy + dx²−y² − (dxz + dyz)/2 − dz² is −0.01, with z along the axis of Vzz; Au2's d orbitals hold 9.78 electrons, and dxy + dx²−y² − (dxz + dyz)/2 − dz² is −0.01, with z along the axis of Vzz; Au3's d orbitals hold 9.78 electrons, and dxy + dx²−y² − (dxz + dyz)/2 − dz² is −0.01, with z along the axis of Vzz. These counts move charge from anions to cations, so they compare only between sites with like neighbours, and to about 0.03 electron. A positive imbalance makes Vzz more positive, but uneven p orbitals, which aren't counted, often outweigh it.", "The gradient at Pd is what is left of large parts that cancel. In our repeats of gradients over 0.3 × 10²¹ V/m² that passed our other checks, our DFT code's and VASP's sizes differed by over a quarter at 3 of 36 sites of Pd.", "The gradient at Au1, Au2 and Au3 is less sure than the known error says. Those of linear gold(I) were 11 to 38% too small, and those of square-planar gold(III) up to 1.9 mm/s off, most of all where the measured one is near zero.", "At Pd, Ag1 and Ag2, a coarser mesh of k-points may change the gradient by up to a quarter, or by 0.04 × 10²¹ V/m² where it is small.", "The remaining notes are on the crystal's structure and ground state.", "The crystal lies 17 meV per atom above another structure of this formula, one from Alexandria in space group Immm."]}, "run_times": {"this_property": ["Our DFT code, r²SCAN single point with electric field gradients (12 atoms, 1,008 k-points): 37 s on 16 vCPUs (Intel Xeon).", "Our DFT code, r²SCAN single point with electric field gradients on a coarser k-mesh as a check (12 atoms, 500 k-points): 79 s on 4 vCPUs (Intel Xeon).", "Our DFT code, r²SCAN single point (12 atoms, 500 k-points): 30 s on 16 vCPUs (Intel Xeon).", "Together these used 23 vCPU-minutes."]}}